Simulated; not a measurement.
{"property": "formation energy and charge levels of a defect in a 2D semiconductor or insulator", "host": "monolayer MoS₂ (2H)", "formula": "MoS2", "defect": "an interstitial of P inside the layer", "symbol": "P_i", "series": ["Interstitials in monolayer MoS₂, with what is put in changing", "Monolayers with P as an interstitial, with the host changing"], "method": "Plane-wave PAW DFT in our DFT code, on a free-standing monolayer that repeats only in its plane, with no symmetry and no vibrations. r²SCAN+rVV10 made 92 rough relaxations in a cell of 48 sites at one k-point, from different sites, remade bonds, random moves and net spins, and from the lowest neutral shapes among 120 relaxations in a learned potential. The search had no starts from the learned potential PET-MAD. In 3,051 other cases its starts gave a neutral form over 0.1 eV (4% of a typical gap) below the other first starts' in 1.0%, and such a form of another defect in 2.4%. That test covered only neutral states. r²SCAN+rVV10 relaxed the lowest few at each charge in the main cell of 108 sites at Γ, and HSE06, which has no dispersion here, relaxed the lowest few of those, and each charge's shape at the next. r²SCAN+rVV10 also tried HSE06's lowest. rev-vdW-DF2 relaxed only r²SCAN+rVV10's lowest, or failing that HSE06's. Each of these three functionals has its own lattice, which is held. Forces were brought under 0.025 eV/Å. The charges from −2 to +2 were tried. The screened hybrid is a single point on HSE06's structure. It is r²SCAN with a share of exact exchange that follows the sheet's calculated screening, from 6% at short range to 100% at long range. Spin–orbit coupling is only in the values that name it, which are single points with any moment along the normal. Each listed charge's lowest state in the main cell was tested by our DFT code's search for lower electronic states. A charged cell is corrected to a lone defect by our own form of the dielectric-slab correction (after Komsa and others, Phys. Rev. X 4, 031044), with r²SCAN+rVV10's static polarisabilities and the far atoms' potentials.", "lab_check_and_known_error": "This kind missed its lab check for levels, sites and ionisation energies, and passed it for the type of doping. The levels were measured by tunnelling in Mo and W dichalcogenides on substrates, while these sheets are free, and are themselves uncertain by 0.1 to 0.35 eV. With spin–orbit shifts added, HSE06's one-electron levels missed 21 measured depths by 0.30 eV on average (14% of the gap, against a mark of 10%), mostly by being shallower, and ordered 87% of clearly different pairs rightly. Its charge transition levels missed 12 by 0.29 eV (15%), the screened hybrid's by 0.27 (14%), and both ordered only 55% rightly. HSE06 had the measured type of doping in 24 of 26 cases, and the site, shape or spin in 10 of 14, some of them measured on thicker crystals, and two hosts' ionisation energies missed by 3% on average. Before doubtful measurements were set aside those were 25 of 29, 10 of 15 and, for three hosts, 6%. No formation energy was checked against a measurement. In r²SCAN+rVV10, and mostly in Mo and W dichalcogenides, a cell about twice as large moved formation energies and levels by 0.02 eV on average (under 1% of the mean energy or gap), though a shallow carrier's can move by 0.2. In that functional VASP repeated 49 formation energies to 0.02 eV on average (0.7% of their mean size), and 99 levels to under 0.01 eV (0.3% of the gap). In 59 cases from across this kind, a search with three times the starts found an HSE06 state that was over 0.1 eV lower (4% of a typical gap) at 10 of 195 charges, by up to 0.85 eV, though at none in a Mo or W dichalcogenide.", "definitions": "A defect counts as named while its guests stay near their sites and no other atom leaves its own by most of a bond. Other defects of the same atoms, such as swaps, weren't searched in full. Charge transition levels are thermodynamic, between the lowest shapes and spins found at each charge, and include the weakly screened energy of charging a sheet in vacuum. Of the band gaps, only the screened hybrid's and G₀W₀'s have that energy too, so a level just beyond another method's edge (a negative depth) can be inside a free sheet's gap. The screened hybrid's depths can be a few tenths of an eV too large, as its gap is mostly wider than G₀W₀'s and lacks spin–orbit coupling. A substrate or a dielectric would narrow the gap, and make donors and acceptors shallower. A carrier spreads over the cell if its mean weight on the outer half of the atoms is over 60% of that on all. A charge that is only such a carrier isn't counted, and a method that doesn't hold a charge has no value for its levels. A defect that is positive at mid-gap acts as a donor, and one that is negative as an acceptor, while a neutral one may still be a deep trap. There two charges are given where a level lies within 0.1 eV, and a neutral defect's spread carrier counts as given up. The screening length is 2π times the in-plane polarisability. One-electron levels are Kohn–Sham eigenvalues above that method's valence band, aligned by the far atoms with no charge correction. They're among the ten bands on either side of the last filled one, less those that spread over the cell. Without spin or spin–orbit coupling each holds two electrons. HSE06's solid reservoirs have r²SCAN+rVV10's cells, which are scaled to its own minimum unless they hold layers, chains or molecules. In a limit that is rich in one of the host's elements, the monolayer sets the other's, and no further compound is considered. A method in which the monolayer is unstable against its elements has no such limits. Heights count from the bent sheet, and nearest atoms are in Å from the defect's middle, with z along the normal. Moments are Hirshfeld's. A small v is a vacancy.", "notes": ["In HSE06 and r²SCAN+rVV10 neutral P_i is metastable, since the same atoms are lower as another defect, which is described at the end. No barrier between them was calculated, and no other neutral value is of that form.", "In r²SCAN+rVV10 the level to the charge +2 lies well inside the valence band, and isn't listed.", "In r²SCAN+rVV10 the level to the charge -2 lies well inside the conduction band, and isn't listed."], "host_values": {"lattice_constants_Å": {"HSE06": [3.15], "r²SCAN+rVV10": [3.172], "rev-vdW-DF2": [3.17]}, "bonds_in_HSE06_Å": {"Mo–S": [2.39]}, "band_gap_eV": {"HSE06": 2.22, "screened hybrid": 2.75, "r²SCAN+rVV10": 1.77, "rev-vdW-DF2": 1.73, "r²SCAN+rVV10 with spin–orbit coupling": 1.73, "G₀W₀ from r²SCAN, on HSE06's structure": 2.49}, "valence_band_from_the_vacuum_eV": {"HSE06": -6.38, "screened hybrid": -6.66, "r²SCAN+rVV10": -6.16, "rev-vdW-DF2": -6.16, "r²SCAN+rVV10 with spin–orbit coupling": -6.12}, "static_screening_length_in_r²SCAN+rVV10_Å": 42.2, "formation_energy_eV_per_formula_unit": {"HSE06": -2.92, "r²SCAN+rVV10": -2.78, "rev-vdW-DF2": -2.68}}, "formation_energy_when_neutral_eV": {"caution": "Some of these results are doubtful; see the notes after them.", "from black P": {"HSE06": 4.98, "r²SCAN+rVV10": 4.95, "rev-vdW-DF2": 5.01}, "notes_on_the_results": {"caution": ["At the charge 0 the same atoms were 3.5 eV lower as another defect, in HSE06, which isn't counted."]}}, "energy_released_as_the_free_neutral_atom_joins_the_sheet_eV": {"HSE06": -1.64, "r²SCAN+rVV10": -1.4, "rev-vdW-DF2": -1.36}, "charge_with_the_Fermi_level_at_mid_gap": {"HSE06": "+1 or 0", "screened hybrid": "+1 or 0", "r²SCAN+rVV10": "+1 or 0", "rev-vdW-DF2": "0"}, "charges_stable_within_the_gap": {"HSE06": [1, 0, -1], "screened hybrid": [1, 0, -1]}, "charge_transition_levels": [{"transition": "(+1/0)", "caution": "Some of these results are doubtful; see the notes after them.", "from_the_vacuum_eV": {"HSE06": -5.28, "screened hybrid": -5.27, "r²SCAN+rVV10": -5.32, "rev-vdW-DF2": -5.5, "r²SCAN+rVV10 with spin–orbit coupling": -5.32}, "above_the_valence_band_eV": {"HSE06": 1.1, "screened hybrid": 1.39, "r²SCAN+rVV10": 0.84, "rev-vdW-DF2": 0.66, "r²SCAN+rVV10 with spin–orbit coupling": 0.8}, "below_the_conduction_band_eV": {"HSE06": 1.12, "screened hybrid": 1.36, "r²SCAN+rVV10": 0.93, "rev-vdW-DF2": 1.07, "r²SCAN+rVV10 with spin–orbit coupling": 0.93}, "notes_on_the_results": {"caution": ["At the charge +1 the same atoms were 1.0 eV lower as another defect, in r²SCAN+rVV10's rough search, which isn't counted. At the charge 0 the same atoms were 3.5 eV lower as another defect, in HSE06, which isn't counted."]}}, {"transition": "(0/-1)", "caution": "Some of these results are doubtful; see the notes after them.", "from_the_vacuum_eV": {"HSE06": -4.32, "screened hybrid": -4.36, "r²SCAN+rVV10": -4.44, "rev-vdW-DF2": -4.59, "r²SCAN+rVV10 with spin–orbit coupling": -4.44}, "above_the_valence_band_eV": {"HSE06": 2.06, "screened hybrid": 2.29, "r²SCAN+rVV10": 1.72, "rev-vdW-DF2": 1.57, "r²SCAN+rVV10 with spin–orbit coupling": 1.68}, "below_the_conduction_band_eV": {"HSE06": 0.17, "screened hybrid": 0.46, "r²SCAN+rVV10": 0.05, "rev-vdW-DF2": 0.16, "r²SCAN+rVV10 with spin–orbit coupling": 0.04}, "notes_on_the_results": {"caution": ["At the charge 0 the same atoms were 3.5 eV lower as another defect, in HSE06, which isn't counted."]}}], "agreement_of_the_methods": "HSE06, r²SCAN+rVV10 and rev-vdW-DF2 agree on the sign of the formation energy from the elements, and span 0.06 eV, or 1% of the largest. HSE06, screened hybrid, r²SCAN+rVV10 and rev-vdW-DF2 agree on its charge at mid-gap, though a level lies close to there. From the vacuum, the 4 functionals' (+1/0) levels span 0.23 eV, or 10% of HSE06's gap. From the vacuum, the 4 functionals' (0/-1) levels span 0.27 eV, or 12% of HSE06's gap.", "states": [{"charge": 1, "method": "HSE06", "net_spin_μB": 2, "structure": "One Mo lies 1.12 Å along the normal from a site of Mo, with 1 P at 2.26 Å, 3 S at 2.26 Å and 6 Mo at 3.38 Å. From it, that site's other neighbours are 3 S at 3.48 Å. One P lies 1.14 Å along the normal from a site of Mo, with 3 S at 2.07 Å and 1 Mo at 2.26 Å.", "largest_moments_μB": ["Mo 1.38", "Mo 0.05", "Mo 0.05", "Mo 0.05", "Mo 0.05", "Mo 0.05", "Mo 0.05"], "Bader_charges_e": ["Mo +1.22", "P +0.90"], "one_electron_levels_in_the_gap_eV": {"HSE06": ["0.07 (×3): up, filled, 69% on Mo, 30% on S", "0.09: down, filled, 60% on Mo, 37% on S", "1.81 (×2): down, empty, 67% on Mo, 29% on S"], "r²SCAN+rVV10 with spin–orbit coupling": ["0.05 (×2): filled", "0.09: filled", "0.13: filled", "1.25 (×2): empty", "1.64: empty"]}, "charge_correction_eV": 0.79, "nearest_atoms": ["Mo 0.00 0.00 -1.17", "P 0.00 0.00 1.08", "S 1.72 -0.99 1.68", "S -1.72 -0.99 1.68", "S 0.00 1.98 1.68", "S 0.00 2.17 -1.83", "S 1.88 -1.08 -1.83", "S -1.88 -1.08 -1.83", "Mo -3.19 0.01 -0.07", "Mo -1.60 2.76 -0.07", "Mo 1.59 -2.77 -0.07", "Mo 3.19 0.01 -0.07", "Mo 1.60 2.76 -0.07", "Mo -1.59 -2.77 -0.07", "S -3.15 1.82 1.48", "S 0.00 -3.64 1.48", "S 3.15 1.82 1.48"]}, {"charge": 0, "method": "HSE06", "net_spin_μB": 1, "structure": "One Mo lies 1.20 Å along the normal from a site of Mo, with 1 P at 2.22 Å, 3 S at 2.24 and 2.26 (×2) Å and 6 Mo at 3.41 (×3) and 3.43 (×3) Å. From it, that site's other neighbours are 3 S at 3.47 and 3.54 (×2) Å. One P lies 1.01 Å along the normal and 0.05 Å sideways from a site of Mo, with 3 S at 2.08 Å and 1 Mo at 2.22 Å.", "largest_moments_μB": ["Mo 0.71", "Mo 0.11", "Mo 0.11"], "Bader_charges_e": ["Mo +1.11", "P +0.89"], "one_electron_levels_in_the_gap_eV": {"HSE06": ["0.28: up, filled, 62% on Mo, 35% on S", "0.45: up, filled, 71% on Mo, 28% on S", "0.78: up, filled, 70% on Mo, 27% on S", "0.31: down, filled, 61% on Mo, 36% on S", "1.06: down, filled, 70% on Mo, 27% on S", "2.05: down, empty, 66% on Mo, 30% on S"], "r²SCAN+rVV10 with spin–orbit coupling": ["0.26 (×2): filled", "0.48: filled", "0.78: filled", "1.06: filled", "1.43: empty"]}, "nearest_atoms": ["Mo -0.02 -0.01 -1.27", "P 0.03 0.01 0.95", "S 1.70 -1.00 1.67", "S -0.01 1.97 1.66", "S -1.69 -0.97 1.62", "S -1.90 -1.09 -1.85", "S -0.01 2.18 -1.83", "S 1.89 -1.10 -1.83", "Mo -3.21 0.00 -0.09", "Mo -1.61 2.76 -0.08", "Mo -1.61 -2.78 -0.09", "Mo 1.59 -2.78 -0.08", "Mo 3.20 -0.03 -0.07", "Mo 1.57 2.79 -0.07", "S 3.12 1.81 1.47", "S -0.01 -3.64 1.47", "S 3.17 1.83 -1.58", "S -0.01 -3.69 -1.60", "S -3.16 1.81 1.47", "S -3.20 1.84 -1.60"]}, {"charge": -1, "method": "HSE06", "net_spin_μB": 0, "structure": "One Mo lies 1.23 Å along the normal from a site of Mo, with 1 P at 2.17 Å, 3 S at 2.26 Å and 6 Mo at 3.43 Å. From it, that site's other neighbours are 3 S at 3.53 Å. One P lies 0.94 Å along the normal from a site of Mo, with 3 S at 2.10 Å and 1 Mo at 2.17 Å.", "Bader_charges_e": ["Mo +1.00", "P +0.86"], "one_electron_levels_in_the_gap_eV": {"HSE06": ["0.50: filled, 61% on Mo, 35% on S", "1.27 (×2): filled, 69% on Mo, 27% on S"], "r²SCAN+rVV10 with spin–orbit coupling": ["0.45 (×2): filled", "1.20 (×4): filled"]}, "charge_correction_eV": 0.75, "nearest_atoms": ["Mo 0.00 0.00 -1.31", "P 0.00 0.00 0.87", "S 0.00 1.95 1.64", "S 1.69 -0.98 1.64", "S -1.69 -0.98 1.64", "S 0.00 2.19 -1.85", "S 1.89 -1.10 -1.85", "S -1.90 -1.10 -1.85", "Mo -1.63 -2.77 -0.08", "Mo 1.62 -2.77 -0.08", "Mo 3.21 -0.03 -0.09", "Mo -3.21 -0.03 -0.09", "Mo -1.58 2.79 -0.09", "Mo 1.58 2.79 -0.09", "S 3.13 1.81 1.46", "S -3.13 1.81 1.46", "S 0.00 -3.62 1.46", "S 3.18 1.83 -1.59", "S -3.18 1.83 -1.59", "S 0.00 -3.67 -1.59"]}], "lowest_neutral_shapes_of_the_search": [{"method": "r²SCAN+rVV10, roughly, in the small cell", "above_the_lowest_eV": 0.0, "net_spin_μB": 1, "structure": "One Mo lies 1.21 Å along the normal from a site of Mo, with 1 P at 2.22 Å, 3 S at 2.26 Å and 6 Mo at 3.43 Å. From it, that site's other neighbours are 3 S at 3.51 and 3.56 (×2) Å. One P lies 1.01 Å along the normal and 0.05 Å sideways from a site of Mo, with 3 S at 2.09 (×2) and 2.11 Å and 1 Mo at 2.22 Å."}, {"method": "r²SCAN+rVV10, roughly, in the small cell", "above_the_lowest_eV": 0.62, "net_spin_μB": 1, "structure": "One P lies 1.12 Å from the sheet's middle plane, in a hollow, with 2 S at 2.04 Å and 3 Mo at 2.21 and 2.67 (×2) Å. Of the host's atoms, these have drawn apart: Mo–S from 2.40 to 3.59 Å and Mo–S from 2.40 to 3.60 Å. The sheet bends by 0.2 Å across the cell."}, {"method": "r²SCAN+rVV10, roughly, in the small cell", "above_the_lowest_eV": 0.82, "net_spin_μB": 3, "structure": "One P lies 0.92 Å from the sheet's middle plane, in a hollow, with 2 S at 2.06 Å and 3 Mo at 2.29 and 2.53 (×2) Å. Of the host's atoms, these have drawn apart: Mo–S from 2.40 to 3.54 Å and Mo–S from 2.40 to 3.56 Å. The sheet bends by 0.2 Å across the cell."}, {"method": "r²SCAN+rVV10, roughly, in the small cell", "above_the_lowest_eV": 0.88, "net_spin_μB": 1, "structure": "One P lies 0.51 Å from the sheet's middle plane, in a hollow, with 3 S at 2.16, 2.25 and 2.39 Å and 3 Mo at 2.22, 2.24 and 2.30 Å. Of the host's atoms, these have drawn together: Mo–Mo from 3.17 to 2.82 Å. Of the host's atoms, these have drawn apart: Mo–S from 2.40 to 3.17 Å."}], "the_same_neutral_atoms_as_another_defect": {"lower_by_eV": {"HSE06": 3.46, "r²SCAN+rVV10": 3.48}, "method": "HSE06", "net_spin_μB": 1, "structure": "One S lies 1.94 Å outwards from a site of S, with 1 P at 1.94 Å. From it, that site's other neighbours are 3 Mo at 3.96 Å. One P lies 0.09 Å sideways from a site of S, with 1 S at 1.94 Å and 3 Mo at 2.40 (×2) and 2.48 Å."}, "run_times": ["r²SCAN+rVV10 single point in our DFT code (48 atoms): 16 s on 4 vCPUs (AMD EPYC).", "r²SCAN+rVV10 rough relaxations of the search, up to eight in turn, in our DFT code, 18 runs (49 atoms): 61 to 3,418 s each on 4 vCPUs (AMD EPYC 9755).", "relaxations with a learned potential, and not DFT (49 atoms): 3 s on one shared H100.", "r²SCAN+rVV10 single point in our DFT code, 5 runs (108 to 109 atoms): 25 to 117 s each on 16 vCPUs (AMD EPYC, AMD EPYC 9755).", "r²SCAN+rVV10 relaxation in our DFT code, 12 runs (109 atoms): 85 to 204 s each on 16 vCPUs (AMD EPYC 9755, Intel Xeon Platinum 8488C).", "HSE06 single point in our DFT code (108 atoms): 13 s on one H200.", "HSE06 relaxation in our DFT code, 4 runs (109 atoms): 14 to 23 s each on one H100.", "r²SCAN+rVV10 search for a lower electronic state in our DFT code, 4 runs (109 atoms): 330 to 646 s each on 16 vCPUs (AMD EPYC 9755).", "HSE06 search for a lower electronic state in our DFT code, 4 runs (109 atoms): 28 to 64 s each on one H100.", "screened hybrid single point in our DFT code (108 atoms): 22 s on one H200.", "screened hybrid single point with a search for a lower electronic state in our DFT code, 3 runs (109 atoms): 47 to 90 s each on one H100.", "rev-vdW-DF2 single point in our DFT code (108 atoms): 21 s on 16 vCPUs (AMD EPYC).", "rev-vdW-DF2 relaxation with a search for a lower electronic state in our DFT code, 3 runs (109 atoms): 99 to 343 s each on 16 vCPUs (AMD EPYC 9755).", "r²SCAN+rVV10 spin–orbit single point in our DFT code (108 atoms): 10 s on one H200.", "r²SCAN+rVV10 spin–orbit single point with a search for a lower electronic state in our DFT code, 3 runs (109 atoms): 24 to 32 s each on one H100."]}